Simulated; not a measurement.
{"material": "P6₃/mcm Zr₅Ge₃(0001) on P6/mmm TaB₂(0001)", "family": "joints between two conductors", "design": {"substrate": "TaB2", "film": "Zr5Ge3", "fit": 1}, "method": "One abrupt interface between two stoichiometric slabs in vacuum, at 0 K, with the film strained to the substrate. Indices are on the axes of each space group's standard setting. Each crystal was relaxed beforehand in r²SCAN+rVV10 in VASP. The learned potential PET-MAD ranked its faces and endings, and with D3 chose the arrangement, and but for magnetic metals and some other magnets set the film's thinning and inner displacements and each slab's far face, which DFT holds as they are. r²SCAN+rVV10 in our DFT code (PAW, 480 eV, dipole correction) relaxed up to 6 Å on each side of the interface, and the same atoms of each slab alone, for up to three pairs of endings. The values are those of the pair with the highest work of separation less the cost of its two cuts, which is the potential's less what the bare slabs gain in DFT.", "check_against_measurements": {"summary": "The works were compared with published values for 30 pairs. The 6 pairs of solid elements, whose values rest on estimated surface energies, were 0.27 J/m² off (root mean square), but the 24 of a metal on a carbide, nitride or boride, mostly measured as liquid drops and then raised by 28% (the median by which the solid metals' calculated surface energies exceed their liquids' measured surface tensions), were 1.3 J/m² too high on average, and their differences hardly beat predicting none (1.15 against 1.26 J/m²). The work functions of 41 faces, nearly all of elements, were 0.31 eV off, and 0.11 eV too low on average. Works between other compounds, and the distance, are unchecked. About a fifth of the library was added after this comparison: most of its magnets, ordered alloys and semimetals, every crystal of over 24 atoms, and those with Pr, Nd or a noble gas.", "properties": {"work of separation": {"bar": "missed, with an error in a change of 1.18 J/m², against a bar of 0.45 and 1.44 for predicting no change", "least_change_taken_as_resolved": "1.45 J/m²"}, "contact potential": {"bar": "missed, with an error in a change of 0.41 eV, against a bar of 0.30 and 0.82 for predicting no change", "least_change_taken_as_resolved": "0.45 eV"}}}, "warnings": ["Nothing tests whether the two crystals would react, or whether this interface could be grown. Other faces, endings or oxygen contents can give very different values."], "substrate": {"formula": "TaB2", "space_group": "P6/mmm", "lattice_lengths_A": [3.082, 3.082, 3.31], "face": "(0001)", "cells_in_the_ending": 1, "outer_planes_before_relaxing": "Ta, B₂ at 1.7 Å", "bare_work_function_eV": 4.91}, "film": {"formula": "Zr5Ge3", "space_group": "P6_3/mcm", "lattice_lengths_A": [8.062, 8.062, 5.594], "face": "(0001)", "cells_in_the_ending": 1, "outer_planes_before_relaxing": "Zr₃Ge₃, Zr₂ at 1.4 Å, Zr₃Ge₃ at 2.8 Å", "note": "The lattice lengths are the unstrained crystal's, and the bare levels the strained film's.", "bare_work_function_eV": 4.07}, "fit": "1 cell of Zr₅Ge₃(0001) on 7 of TaB₂(0001), with [2-1-10] along [5-4-10], in 57.6 Å² and 124 atoms; the film is strained by +1.1% and +1.1% in the plane and −0.4% along its normal", "values": {"work_of_separation_J_per_m2": 4.18, "shortest_distance_across_A": 2.7, "contact_potential_eV": -0.85}, "standard_errors": {}, "definitions": {"work_of_separation_J_per_m2": "The energy to part the interface into two relaxed slabs, with the film still strained.", "shortest_distance_across_A": "The shortest distance between an atom of the substrate and one of the film.", "contact_potential_eV": "The film's work function less the substrate's, on the bare faces that join."}, "search": ["the learned potential PET-MAD, with D3's dispersion, relaxed 64 placings of 6 pairs of endings, and has a work of separation of 4.22 J/m² for this one", "TaB₂ ends, before relaxing and in one cell of its face, in Ta, B₂ at 1.7 Å", "Zr₅Ge₃ ends, before relaxing and in one cell of its face, in Zr₃Ge₃, Zr₂ at 1.4 Å, Zr₃Ge₃ at 2.8 Å"], "other_endings": ["in the same DFT with TaB₂ ending in B₂, Ta at 1.7 Å and Zr₅Ge₃ ending in Zr₂, Zr₃Ge₃ at 1.4 Å, Zr₂ at 2.8 Å, which ranks 0.15 J/m² behind: contact potential −3.33 eV and work of separation 4.13 J/m² (its joined cell's furthest atom, of Zr, moved 1.72 Å; less sure, for a rearranged joined cell)", "in the same DFT with TaB₂ ending in B₂, Ta at 1.7 Å and Zr₅Ge₃ ending in Zr, Zr₃Ge₃ at 1.4 Å, Zr₂ at 2.8 Å, which ranks 0.70 J/m² behind: contact potential −3.19 eV and work of separation 3.58 J/m² (its joined cell's furthest atom, of Zr, moved 0.84 Å)"], "bonding": "shortest distance across 2.70 Å (Ge–Ta, the film's atom first); contacts within 1.17 times their covalent radii and 0.7 Å of both atoms' shortest: Ge–Ta 15.6 per nm² at 2.70–2.95 Å, Zr–Ta 17.4 per nm² at 2.92–3.30 Å", "structure": {"cell_A": [[-1.541, 8.007, 0.0], [-6.164, -5.338, 0.0], [0.0, 0.0, 40.32]], "symbols": "B B Ta B B Ta B B Ta B B Ta B B Ta B B Ta B B Ta B B Ta B B Ta B B Ta B B Ta B B Ta B B Ta B B Ta B B Ta B B Ta B B Ta B B Ta B B Ta B B Ta B B Ta B B Ta B B Ta B B Ta B B Ta B B Ta B B Ta B B Ta Zr Zr Zr Zr Zr Ge Ge Ge Zr Zr Zr Zr Zr Ge Ge Ge Zr Zr Zr Zr Zr Ge Ge Ge Zr Zr Zr Zr Zr Ge Ge Ge Zr Zr Zr Zr Zr Ge Ge Ge", "substrate_atoms": 84, "positions_from_the_learned_potential_A": [[-4.62, -0.89, 7.13], [-3.08, -1.78, 7.13], [-4.62, -2.67, 8.75], [-4.62, -0.89, 10.39], [-3.08, -1.78, 10.39], [-4.62, -2.67, 12.03], [-4.62, -0.89, 13.69], [-3.08, -1.78, 13.69], [-4.63, -2.66, 15.33], [-4.64, -0.87, 17.02], [-3.09, -1.76, 16.95], [-4.61, -2.69, 18.49], [-6.16, 1.78, 7.13], [-4.62, 0.89, 7.13], [-6.16, -0.0, 8.75], [-6.16, 1.78, 10.39], [-4.62, 0.89, 10.39], [-6.16, 0.0, 12.03], [-6.16, 1.78, 13.69], [-4.62, 0.89, 13.69], [-6.16, 0.0, 15.32], [-6.17, 1.76, 17.02], [-4.65, 0.87, 17.01], [-6.16, -0.0, 18.84], [-3.08, 1.78, 7.13], [-1.54, 0.89, 7.13], [-3.08, -0.0, 8.75], [-3.08, 1.78, 10.39], [-1.54, 0.89, 10.39], [-3.08, 0.0, 12.03], [-3.08, 1.78, 13.69], [-1.54, 0.89, 13.69], [-3.09, 0.0, 15.33], [-3.09, 1.78, 16.97], [-1.54, 0.89, 16.95], [-3.06, 0.01, 18.52], [-4.62, 4.45, 7.13], [-3.08, 3.56, 7.13], [-4.62, 2.67, 8.75], [-4.62, 4.45, 10.39], [-3.08, 3.56, 10.39], [-4.62, 2.67, 12.03], [-4.62, 4.45, 13.69], [-3.08, 3.56, 13.69], [-4.63, 2.65, 15.33], [-4.62, 4.45, 16.94], [-3.07, 3.56, 16.95], [-4.6, 2.69, 18.49], [-6.16, -3.56, 7.13], [-6.16, 3.56, 7.13], [-1.54, 8.0, 8.75], [-6.16, -3.56, 10.39], [-6.16, 3.56, 10.39], [0.0, 0.0, 12.03], [-6.16, -3.56, 13.69], [-6.16, 3.56, 13.69], [-7.7, 2.66, 15.33], [-6.17, -3.55, 16.97], [-6.17, 3.55, 16.95], [-0.02, 0.02, 18.53], [-1.54, 4.45, 7.13], [-6.16, -1.78, 7.13], [-1.54, 2.67, 8.75], [-1.54, 4.45, 10.39], [-6.16, -1.78, 10.39], [-1.54, 2.67, 12.03], [-1.54, 4.45, 13.69], [-6.16, -1.78, 13.69], [-1.53, 2.68, 15.33], [-1.52, 4.46, 17.02], [-6.17, -1.75, 17.01], [-1.54, 2.64, 18.52], [-1.54, -0.89, 7.13], [-1.54, 6.23, 7.13], [-3.08, 5.34, 8.75], [-1.54, -0.89, 10.39], [-1.54, 6.23, 10.39], [-3.08, 5.34, 12.03], [-1.54, -0.89, 13.69], [-1.54, 6.23, 13.69], [-3.07, 5.34, 15.33], [-1.53, -0.89, 16.97], [-1.52, 6.22, 17.01], [-3.11, 5.34, 18.49], [-1.55, 0.87, 33.19], [-6.17, -0.01, 33.19], [-3.48, -1.56, 31.67], [-2.7, 3.76, 31.67], [-6.18, 3.09, 31.67], [-4.03, 1.28, 31.99], [-6.12, -2.53, 32.0], [-2.21, 6.53, 31.99], [-6.17, -0.02, 30.46], [-1.55, 0.87, 30.46], [-4.24, 2.39, 29.08], [-5.06, -2.89, 29.08], [-3.06, 5.8, 29.08], [-3.69, -0.47, 29.07], [-1.64, 3.4, 29.07], [-7.02, 2.36, 29.07], [-1.55, 0.87, 27.67], [-6.17, -0.02, 27.67], [-3.48, -1.54, 26.28], [-2.67, 3.75, 26.28], [-6.2, 3.07, 26.28], [-4.04, 1.33, 26.28], [-6.07, -2.54, 26.28], [-2.25, 6.5, 26.28], [-6.17, -0.01, 24.9], [-1.55, 0.88, 24.84], [-4.25, 2.37, 23.5], [-5.07, -2.87, 23.5], [-3.03, 5.8, 23.5], [-3.66, -0.45, 23.53], [-1.63, 3.37, 23.54], [-7.05, 2.37, 23.53], [-1.54, 0.88, 21.75], [-6.17, -0.02, 22.12], [-3.47, -1.6, 20.95], [-2.72, 3.79, 20.95], [-6.13, 3.12, 20.95], [-4.13, 1.25, 20.71], [-6.09, -2.42, 20.71], [-2.11, 6.46, 20.71]], "relaxed_positions_A": [[-4.62, -0.89, 7.13], [-3.08, -1.78, 7.13], [-4.62, -2.67, 8.75], [-4.62, -0.89, 10.39], [-3.08, -1.78, 10.39], [-4.62, -2.67, 12.03], [-4.62, -0.89, 13.69], [-3.08, -1.78, 13.69], [-4.63, -2.67, 15.31], [-4.64, -0.88, 17.05], [-3.1, -1.77, 16.98], [-4.61, -2.7, 18.52], [-6.16, 1.78, 7.13], [-4.62, 0.89, 7.13], [-6.16, -0.0, 8.75], [-6.16, 1.78, 10.39], [-4.62, 0.89, 10.39], [-6.16, 0.0, 12.03], [-6.16, 1.78, 13.69], [-4.62, 0.89, 13.69], [-6.16, -0.0, 15.33], [-6.16, 1.75, 17.04], [-4.65, 0.87, 17.04], [-6.17, 0.0, 19.04], [-3.08, 1.78, 7.13], [-1.54, 0.89, 7.13], [-3.08, -0.0, 8.75], [-3.08, 1.78, 10.39], [-1.54, 0.89, 10.39], [-3.08, 0.0, 12.03], [-3.08, 1.78, 13.69], [-1.54, 0.89, 13.69], [-3.08, -0.01, 15.33], [-3.09, 1.78, 16.99], [-1.54, 0.89, 16.97], [-3.07, 0.02, 18.55], [-4.62, 4.45, 7.13], [-3.08, 3.56, 7.13], [-4.62, 2.67, 8.75], [-4.62, 4.45, 10.39], [-3.08, 3.56, 10.39], [-4.62, 2.67, 12.03], [-4.62, 4.45, 13.69], [-3.08, 3.56, 13.69], [-4.63, 2.66, 15.31], [-4.62, 4.45, 16.97], [-3.06, 3.56, 16.98], [-4.61, 2.68, 18.52], [-6.16, -3.56, 7.13], [-6.16, 3.56, 7.13], [-1.54, 8.0, 8.75], [-6.16, -3.56, 10.39], [-6.16, 3.56, 10.39], [0.0, 0.0, 12.03], [-6.16, -3.56, 13.69], [-6.16, 3.56, 13.69], [-7.7, 2.68, 15.32], [-6.16, -3.55, 17.0], [-6.17, 3.54, 16.97], [-0.02, 0.0, 18.55], [-1.54, 4.45, 7.13], [-6.16, -1.78, 7.13], [-1.54, 2.67, 8.75], [-1.54, 4.45, 10.39], [-6.16, -1.78, 10.39], [-1.54, 2.67, 12.03], [-1.54, 4.45, 13.69], [-6.16, -1.78, 13.69], [-1.54, 2.67, 15.32], [-1.51, 4.46, 17.05], [-6.17, -1.75, 17.04], [-1.54, 2.64, 18.55], [-1.54, -0.89, 7.13], [-1.54, 6.23, 7.13], [-3.08, 5.34, 8.75], [-1.54, -0.89, 10.39], [-1.54, 6.23, 10.39], [-3.08, 5.34, 12.03], [-1.54, -0.89, 13.69], [-1.54, 6.23, 13.69], [-3.08, 5.34, 15.32], [-1.53, -0.9, 16.99], [-1.51, 6.21, 17.04], [-3.1, 5.34, 18.52], [-1.55, 0.9, 33.28], [-6.17, 0.01, 33.28], [-3.47, -1.54, 31.76], [-2.69, 3.79, 31.76], [-6.17, 3.11, 31.76], [-4.02, 1.31, 32.08], [-6.11, -2.5, 32.09], [-2.2, 6.55, 32.08], [-6.17, 0.01, 30.55], [-1.54, 0.9, 30.55], [-4.23, 2.41, 29.17], [-5.05, -2.87, 29.17], [-3.05, 5.82, 29.17], [-3.68, -0.44, 29.16], [-1.63, 3.42, 29.16], [-7.02, 2.38, 29.16], [-1.54, 0.9, 27.76], [-6.16, 0.01, 27.76], [-3.47, -1.51, 26.37], [-2.66, 3.77, 26.37], [-6.19, 3.1, 26.37], [-4.03, 1.36, 26.37], [-6.06, -2.52, 26.37], [-2.24, 6.52, 26.37], [-6.15, 0.01, 24.98], [-1.54, 0.88, 24.91], [-4.24, 2.4, 23.56], [-5.03, -2.86, 23.56], [-3.04, 5.81, 23.57], [-3.66, -0.42, 23.61], [-1.61, 3.38, 23.6], [-7.05, 2.39, 23.6], [-1.55, 0.89, 21.81], [-6.17, 0.0, 22.18], [-3.47, -1.56, 20.98], [-2.73, 3.79, 20.98], [-6.16, 3.13, 20.97], [-4.13, 1.26, 20.76], [-6.11, -2.38, 20.76], [-2.11, 6.48, 20.76]], "largest_force_eV_per_A": 0.044}, "run_times": ["structure search with the learned potential PET-MAD and D3 (124 atoms): 191 s on 16 vCPUs (Intel Xeon).", "r²SCAN+rVV10 relaxation of a slab in our DFT code, 8 runs (40 to 124 atoms): 32 to 227 s each on 16 vCPUs (AMD EPYC, Intel Xeon).", "r²SCAN+rVV10 single point of a slab in our DFT code, 3 runs (124 atoms): 193 to 246 s each on 60 vCPUs (AMD EPYC, Intel Xeon).", "r²SCAN+rVV10 single point of a slab in our DFT code, 5 runs (40 to 84 atoms): 61 to 136 s each on 16 vCPUs (AMD EPYC, Intel Xeon)."]}